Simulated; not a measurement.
{"material": "amorphous Si₅₁Al₄₉ oxynitride with 12% N", "family": "silicate glasses and oxynitrides", "design": {"base": "Si", "second": "Al", "second_percent": 49, "third": null, "third_percent": 0, "fourth": null, "fourth_percent": 0, "nitrogen": 12}, "nominal_atomic_percent": {"Al": 18.45, "N": 7.48, "O": 54.86, "Si": 19.2}, "method": "One cell of this glass, which learned potentials quenched from the melt and DFT then relaxed. One cell's values scatter about the glass's. Springs kept the hot anions from pairing. So fast a quench leaves more disorder than a real glass has, and the composition may really crystallise or unmix. VASP then calculated the cells in r²SCAN+rVV10 at one k-point, without spin. A learned potential proposes how the ions follow a strain or a field, and directions in which it slides are pinned. That can leave one cell's modulus a fifth too high. The moduli are Voigt's averages, an upper bound. Neighbours are counted within 1.32 times the cation's usual distance to its three nearest anions, and their means are over the cations. The mean bond length averages each kind of bond's median. The formation energy is from the elements' crystals and molecules, with no correction. The electrons' responses are plain r²SCAN's. The spectrum is of independent electrons on a finer mesh, with the empty bands raised by HSE06's shift. Tauc's line is fitted where α is 30,000 to 200,000 per cm, and no gap is given where it ends well below the cells' lowest transitions. The index is at 633 nm, from ε∞ in a finite field, with that spectrum's dispersion.", "check_against_measurements": {"summary": "Against measurements on dense films and bulk glasses of oxides and oxynitrides, this method's mean error, and its root-mean-square error in a change, were: density 1% low and 5% (45 cases); Young's modulus 18% low and 21% (29 cases); index 1% high and 3% (34 cases); dielectric constant κ 3% low and 37% (76 cases); Tauc gap 13% low and 23% (31 cases, and 1 with no value). Over amorphous materials of all sorts, they were 1% high and 2% for 50 bond lengths, and 1% high and 13% for 53 coordination numbers. No formation energy or thermal conductivity was compared.", "properties": {"density": {"bar": "met", "least_change_taken_as_resolved": "12%"}, "Young's modulus": {"bar": "missed, with an error in a change of 21% (23% among films), against a bar of 11% and 64% for predicting no change", "least_change_taken_as_resolved": "26%"}, "refractive index": {"bar": "missed, with an error in a change of 4.1% among films, against a bar of 3.5% and 19% for predicting no change", "least_change_taken_as_resolved": "7%"}, "dielectric constant κ": {"bar": "missed, with an error in a change of 37% (45% among films), against a bar of 15% and 90% for predicting no change", "least_change_taken_as_resolved": "45%"}, "Tauc gap": {"bar": "missed, with an error in a change of 23%, against a bar of 9% and 39% for predicting no change", "least_change_taken_as_resolved": "26%"}, "mean bond length": {"bar": "missed, with an error in a change of 2.7% among films, against a bar of 2% and 22% for predicting no change", "least_change_taken_as_resolved": "4%"}, "mean coordination number": {"bar": "missed, with an error in a change of 13% (15% among films), against a bar of 10% and 69% for predicting no change", "least_change_taken_as_resolved": "17%"}}}, "atoms_in_the_cell": {"Al": 18, "N": 8, "O": 55, "Si": 20}, "density_g_per_cm3": 2.496, "youngs_modulus_gpa": 88.811, "mean_coordination": 4.026, "mean_bond_length_angstrom": 1.71, "formation_energy_ev_per_atom": -2.744, "bulk_modulus_gpa": 68.505, "shear_modulus_gpa": 34.586, "failures": [], "structure_from_the_learned_potential": {"cubic_cell_side_angstrom": 11.075, "positions_angstrom": {"Al": [[1.862, 9.196, 0.73], [1.382, 8.207, 8.103], [0.417, 2.123, 6.344], [2.096, 10.214, 6.388], [7.136, 9.565, 6.015], [2.786, 4.365, 5.967], [7.057, 6.553, 1.528], [4.973, 5.346, 8.544], [8.868, 10.653, 9.787], [7.296, 4.001, 5.323], [5.364, 3.072, 7.271], [3.264, 1.417, 5.405], [0.185, 7.17, 10.695], [3.702, 9.706, 3.278], [4.311, 3.574, 3.561], [1.444, 10.95, 3.46], [0.237, 6.04, 5.466], [5.154, 8.44, 0.567]], "N": [[9.044, 9.326, 5.98], [1.545, 7.162, 9.538], [8.431, 3.758, 4.03], [5.301, 1.584, 0.014], [4.561, 1.698, 6.559], [5.064, 3.977, 0.643], [10.036, 3.155, 2.282], [4.419, 4.769, 6.816]], "O": [[10.643, 2.134, 4.85], [5.253, 6.631, 1.25], [0.841, 1.212, 2.612], [9.584, 6.97, 10.447], [10.973, 4.693, 4.488], [1.389, 1.446, 8.992], [6.99, 3.294, 6.815], [5.037, 2.248, 2.756], [9.067, 9.492, 0.285], [7.391, 2.613, 1.617], [2.93, 5.717, 0.368], [2.949, 8.388, 4.091], [1.588, 10.037, 8.121], [1.393, 10.396, 10.668], [8.53, 8.968, 9.005], [7.545, 10.283, 2.242], [2.86, 2.916, 10.495], [2.264, 8.225, 6.552], [10.799, 7.58, 4.882], [3.128, 0.135, 4.138], [7.134, 7.65, 0.076], [3.848, 10.297, 6.57], [2.307, 9.984, 2.203], [5.629, 4.412, 4.472], [1.578, 3.53, 6.868], [6.589, 5.909, 8.459], [6.907, 5.826, 5.872], [10.802, 8.373, 7.872], [9.871, 9.568, 3.172], [7.974, 5.133, 1.647], [1.698, 0.917, 6.16], [2.137, 5.967, 5.353], [9.742, 0.541, 1.376], [7.434, 0.44, 9.916], [4.549, 6.952, 5.317], [6.613, 8.172, 6.962], [4.184, 6.615, 9.349], [5.615, 9.851, 10.802], [6.52, 10.887, 6.896], [7.267, 7.711, 2.8], [0.779, 4.059, 9.369], [10.392, 2.939, 7.465], [0.659, 10.037, 4.874], [10.374, 11.043, 9.149], [3.087, 3.112, 4.725], [0.652, 7.999, 1.003], [3.385, 8.288, 0.152], [8.801, 6.883, 7.391], [0.381, 2.218, 0.195], [5.113, 9.204, 2.278], [3.717, 4.975, 2.753], [4.911, 0.344, 8.843], [6.297, 9.592, 4.491], [0.115, 5.623, 7.189], [4.968, 3.579, 9.02]], "Si": [[8.514, 8.138, 10.486], [2.975, 6.911, 10.338], [1.33, 2.673, 10.06], [5.845, 0.226, 10.166], [5.292, 5.575, 5.593], [10.808, 1.803, 1.626], [2.981, 7.406, 5.313], [9.112, 10.224, 1.873], [4.995, 0.2, 7.206], [0.898, 10.996, 9.286], [10.306, 9.108, 4.752], [10.122, 3.412, 4.026], [9.313, 8.424, 7.434], [6.632, 9.165, 3.014], [5.8, 2.532, 1.362], [4.216, 5.309, 1.28], [4.465, 2.952, 10.47], [7.211, 6.736, 7.262], [8.387, 3.712, 2.31], [0.304, 4.16, 7.805]]}}, "structure_relaxed_by_dft": {"cubic_cell_side_angstrom": 11.07, "positions_angstrom": {"Al": [[1.861, 9.2, 0.725], [1.381, 8.205, 8.1], [0.409, 2.118, 6.337], [2.093, 10.208, 6.378], [7.139, 9.572, 6.02], [2.778, 4.361, 5.963], [7.049, 6.552, 1.519], [4.98, 5.34, 8.553], [8.861, 10.65, 9.79], [7.301, 4.009, 5.328], [5.366, 3.057, 7.275], [3.259, 1.416, 5.394], [0.18, 7.165, 10.692], [3.694, 9.706, 3.269], [4.313, 3.568, 3.565], [1.442, 10.946, 3.458], [0.247, 6.036, 5.444], [5.145, 8.437, 0.569]], "N": [[9.047, 9.332, 5.981], [1.548, 7.155, 9.535], [8.438, 3.771, 4.034], [5.301, 1.584, 0.015], [4.556, 1.69, 6.554], [5.054, 3.974, 0.65], [10.027, 3.143, 2.282], [4.41, 4.769, 6.823]], "O": [[10.63, 2.11, 4.842], [5.244, 6.632, 1.25], [0.842, 1.21, 2.605], [9.575, 6.96, 10.442], [10.998, 4.668, 4.485], [1.392, 1.452, 8.975], [6.984, 3.295, 6.815], [5.034, 2.24, 2.762], [9.05, 9.484, 0.28], [7.388, 2.601, 1.632], [2.915, 5.715, 0.384], [2.954, 8.377, 4.079], [1.575, 10.036, 8.103], [1.41, 10.401, 10.656], [8.52, 8.967, 8.996], [7.544, 10.298, 2.238], [2.861, 2.924, 10.484], [2.265, 8.215, 6.551], [10.793, 7.575, 4.873], [3.129, 0.132, 4.137], [7.117, 7.644, 0.065], [3.844, 10.278, 6.567], [2.298, 9.977, 2.204], [5.628, 4.4, 4.484], [1.576, 3.525, 6.869], [6.594, 5.906, 8.454], [6.909, 5.826, 5.87], [10.794, 8.372, 7.891], [9.87, 9.572, 3.171], [7.948, 5.124, 1.653], [1.698, 0.92, 6.152], [2.144, 5.963, 5.345], [9.748, 0.536, 1.348], [7.426, 0.44, 9.904], [4.555, 6.95, 5.322], [6.625, 8.175, 6.96], [4.195, 6.601, 9.369], [5.618, 9.843, 10.8], [6.517, 10.879, 6.917], [7.264, 7.722, 2.782], [0.777, 4.062, 9.359], [10.377, 2.945, 7.451], [0.67, 10.026, 4.879], [10.368, 11.036, 9.152], [3.083, 3.11, 4.726], [0.632, 8.022, 0.995], [3.379, 8.284, 0.164], [8.808, 6.881, 7.381], [0.382, 2.227, 0.185], [5.11, 9.212, 2.278], [3.726, 4.98, 2.773], [4.89, 0.347, 8.845], [6.311, 9.599, 4.493], [0.119, 5.626, 7.168], [4.973, 3.571, 9.016]], "Si": [[8.502, 8.127, 10.473], [2.972, 6.906, 10.344], [1.332, 2.677, 10.048], [5.837, 0.223, 10.162], [5.291, 5.57, 5.601], [10.807, 1.803, 1.615], [2.984, 7.404, 5.31], [9.111, 10.224, 1.866], [4.984, 0.193, 7.208], [0.901, 10.996, 9.274], [10.302, 9.107, 4.753], [10.122, 3.4, 4.022], [9.313, 8.428, 7.431], [6.63, 9.177, 3.011], [5.799, 2.526, 1.366], [4.206, 5.31, 1.29], [4.466, 2.949, 10.468], [7.217, 6.736, 7.26], [8.383, 3.709, 2.314], [0.298, 4.165, 7.797]]}}, "run_times": ["melt and quench on the learned potential PET-MAD-S 1.6, 6 runs (98 to 101 atoms): 3,196 to 4,171 s each on 4 vCPUs (Intel Xeon).", "r²SCAN+rVV10 relaxation in VASP, 6 runs (98 to 101 atoms): 243 to 349 s each on 16 vCPUs (AMD EPYC, Intel Xeon).", "r²SCAN response to a field in VASP, 4 runs (98 to 101 atoms): 453 to 947 s each on 16 vCPUs (AMD EPYC, Intel Xeon).", "r²SCAN+rVV10 force constants in VASP, 4 runs (98 to 101 atoms): 341 to 518 s each on 16 vCPUs (AMD EPYC, Intel Xeon).", "r²SCAN+rVV10 elastic constants in VASP, 6 runs (98 to 101 atoms): 494 to 1,054 s each on 16 vCPUs (AMD EPYC, Intel Xeon).", "HSE06 levels in VASP, 4 runs (98 to 101 atoms): 88 to 129 s each on 16 vCPUs (AMD EPYC, Intel Xeon).", "r²SCAN optical spectrum in VASP, 4 runs (98 to 101 atoms): 319 to 586 s each on 16 vCPUs (AMD EPYC, Intel Xeon)."]}